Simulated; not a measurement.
{"formula": "Sc4AsSe3", "space_group": "Cmmm", "property": "electric field gradients and quadrupole couplings", "method": {"name": "r²SCAN", "program": "dft", "known_error": "In our tests on 74 crystals, 83 quadrupole couplings of various elements lay typically 10% from the measured ones, and within 25% four times in five, though small ones can be far off."}, "notes": ["The gradients are for atoms at rest. Vzz is the tensor's principal value of largest size. A coupling is the size of eQVzz/h, for the isotope's tabulated quadrupole moment Q (Stone, IAEA, INDC(NDS)-0833, 2021). A site's number counts its element's sites in the structure's order."], "caution": "Some of these results are doubtful; see the notes after them.", "values": {"sites": {"Sc1": {"Vzz_1e21_V_per_m2": 1.14, "asymmetry": 0.2, "isotope": "45Sc", "quadrupole_coupling_size_MHz": 6.09, "highest_NQR_line_MHz": 1.3}, "Sc2": {"Vzz_1e21_V_per_m2": -1.17, "asymmetry": 0.05, "isotope": "45Sc", "quadrupole_coupling_size_MHz": 6.25, "highest_NQR_line_MHz": 1.34}, "As": {"Vzz_1e21_V_per_m2": 0.32, "asymmetry": 0.13, "Vzz_axis": "along a", "isotope": "75As", "quadrupole_coupling_size_MHz": 2.43, "highest_NQR_line_MHz": 1.22}, "Se1": {"Vzz_1e21_V_per_m2": 0.68, "asymmetry": 0.31}, "Se2": {"Vzz_1e21_V_per_m2": -0.46, "asymmetry": 0.5}}}, "structure": {"cell": {"a": 7.752, "b": 10.948, "c": 3.861}, "sites": [["Sc", "4g", 0.2632, 0, 0], ["Sc", "4j", 0, 0.2581, 0.5], ["As", "2c", 0.5, 0, 0.5], ["Se", "2d", 0, 0, 0.5], ["Se", "4e", 0.25, 0.25, 0]], "relaxed_in": "r²SCAN", "starting_structure": "a calculated one from the Alexandria database"}, "ground_state": {"method": "r²SCAN", "program": "dft", "energy_above_hull_meV_per_atom": 9, "magnetic_order": "none"}, "notes_on_the_results": {"notes": ["At As, a coarser mesh of k-points changes the gradient by 12%.", "By Löwdin's projections, As's p orbital along the axis of Vzz holds 1.40 electrons, and the two across it 1.39 each on average. These counts move charge from anions to cations, so they compare only between sites with like neighbours, and to about 0.03 electron. In our tests an imbalance of under 0.2 electron followed the gradient poorly.", "At Sc1, Sc2, Se1 and Se2, a coarser mesh of k-points may change the gradient by up to a quarter, or by 0.04 × 10²¹ V/m² where it is small.", "The remaining notes are on the crystal's structure and ground state.", "Learned potentials relaxed some other structures of this formula and put them higher, and DFT didn't calculate them, so one may still be lower."]}, "run_times": {"this_property": ["r²SCAN single point with electric field gradients, 2 runs (8 atoms): 12 s (1,152 k-points) and 18 s (2,448 k-points) on 16 vCPUs (AMD EPYC).", "r²SCAN single point (8 atoms, 600 k-points): 33 s on 4 vCPUs (AMD EPYC).", "Together these used 10 vCPU-minutes."]}}